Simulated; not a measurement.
{"formula": "LaEuI4", "space_group": "C2/c", "property": "Bader charges", "method": {"name": "r²SCAN+rVV10, with Bader's analysis of the density", "program": "our DFT code", "known_error": "In our tests on over 100 crystals, our DFT code's and VASP's mean charges of an element differed by 0.01 e in the median, and by about 0.3 e at most, in perchlorates, where our DFT code's match a calculation with all the electrons."}, "notes": ["A Bader charge is not an oxidation state: in a salt it's usually smaller, and in an alloy it also counts how the atoms share the space.", "Our own script averages the atoms' charges, and gives any maximum of the density on a bond between two like atoms of a non-metal or metalloid to those atoms.", "The values leave out spin–orbit coupling.", "The remaining notes are on the crystal's structure and ground state.", "r²SCAN can make the volume of a compound of divalent Eu 5% too small.", "r²SCAN puts europium's filled 4f states too high, so the real gap may be much wider than r²SCAN's. The ground state leaves out spin–orbit coupling, which may narrow or close its gap.", "r²SCAN+rVV10 can choose the wrong magnetic order, or give one to a crystal that really has none."], "values": {"mean_charges_e": {"La": 1.4, "Eu": 1.49, "I": -0.72}, "mean_basin_volumes_Å3": {"La": 24.5, "Eu": 22.4, "I": 45.3}}, "structure": {"cell": {"a": 10.196, "b": 14.754, "c": 7.452, "beta": 125.15}, "sites": [["La", "4e", 0, 0.0003, 0.25], ["Eu", "4e", 0, 0.6348, 0.25], ["I", "8f", 0.1248, 0.1803, 0.0926], ["I", "8f", 0.1912, 0.4377, 0.2597]], "relaxed_in": "r²SCAN+rVV10", "starting_structure": "a measured one from the Crystallography Open Database"}, "ground_state": {"method": "r²SCAN+rVV10", "program": "our DFT code", "energy_above_hull_meV_per_atom": 0, "magnetic_order": "antiferromagnetic"}, "run_times": {"this_property": ["Our DFT code, r²SCAN+rVV10 single point with Bader charges (24 atoms, 60 k-points, spin-polarised): 5.2 min on 16 vCPUs (AMD EPYC)."]}}